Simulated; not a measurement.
{"formula": "SrMgAu", "space_group": "P4/nmm", "property": "relaxed structure and formation energy", "method": {"name": "r²SCAN", "program": "our DFT code", "known_error": "On alloys and other crystals with few anions or none in our tests, it missed measured formation enthalpies by 0.05 eV per atom and volumes by 1.5% on average. Its competing phases and elements may have used any of our builds. Put on one zero, their energies agreed within 0.13 meV per atom in nine of ten, but about one magnetic run in fifty ended in another state."}, "notes": ["A learned potential took the relaxation's first steps, and DFT finished it. No distortion of lower symmetry was looked for, except any that an order of spins or orbitals brings, so the crystal may be unstable against one.", "The values with spin–orbit coupling rest on a further run, with no atom moved. All the others leave it out. In our tests on six compounds, our DFT code and VASP differed by 0.01 eV per atom on average in the coupling's effect on the formation energy.", "The hull is built from a list of measured and predicted phases of these elements, in the same method. Most of those were relaxed by a learned potential and then loosely by DFT, which in a few left the potential's cell as it was.", "In our tests the cohesive energies of 22 transition metals missed by 0.4 eV per atom on average, and a compound carries its elements' errors in proportion.", "The states at the Fermi level are averaged over about 0.1 eV.", "The formation energy is relative to fcc Sr (ferromagnetic in r²SCAN, unlike the real metal; the moments lower that metal by about 8 meV per Sr atom), hcp Mg and fcc Au."], "structure": {"origin_choice": 2, "cell": {"a": 4.519, "c": 7.871}, "sites": [["Sr", "2c", 0.25, 0.25, 0.348], ["Mg", "2a", 0.75, 0.25, 0], ["Au", "2c", 0.25, 0.25, 0.7867]], "relaxed_in": "r²SCAN", "before_relaxation": {"source": "a calculated one from the Alexandria database", "space_group": "P4/nmm", "origin_choice": 2, "cell": {"a": 4.548, "c": 7.932}, "sites": [["Sr", "2c", 0.25, 0.25, 0.3484], ["Mg", "2a", 0.75, 0.25, 0], ["Au", "2c", 0.25, 0.25, 0.7846]]}}, "values": {"formation_energy_eV_per_atom": -0.627, "energy_above_hull_meV_per_atom": 0, "cohesive_energy_eV_per_atom": 2.94, "band_gap_eV": 0.0, "states_at_fermi_level_per_eV_per_atom": 0.65, "unenhanced_sommerfeld_coefficient_mJ_per_K2_per_mol_of_atoms": 1.53, "density_g_per_cm3": 6.38, "volume_Å3_per_atom": 26.79, "magnetic_order": "none", "formation_energy_with_spin_orbit_eV_per_atom": -0.644, "band_gap_with_spin_orbit_eV": 0.0, "states_at_fermi_level_with_spin_orbit_per_eV_per_atom": 0.65, "dimensions_of_bonding": 3, "is_polar": false, "nearest_neighbours_Å": {"Mg–Au": 2.81, "Sr–Au": 3.37}, "neighbours": {"Sr": "5 Au (4 at 3.37 and 1 at 3.45 Å), 4 Mg at 3.55 Å and 4 Sr at 3.99 Å", "Mg": "4 Au at 2.81 Å, 4 Mg at 3.20 Å and 4 Sr at 3.55 Å [distorted cuboctahedron]", "Au": "4 Mg at 2.81 Å and 5 Sr (4 at 3.37 and 1 at 3.45 Å)"}, "lowest_mixture_of_other_formulas": [{"formula": "SrMg2Au", "space_group": "Cmcm", "share_of_atoms": 0.667, "formation_energy_eV_per_atom": -0.503, "structure_is_from": "OQMD"}, {"formula": "SrAu", "space_group": "P2_1/m", "share_of_atoms": 0.333, "formation_energy_eV_per_atom": -0.822, "structure_is_from": "the Materials Project"}], "energy_above_that_mixture_meV_per_atom": -18}, "notes_on_the_results": {"notes": ["Another structure of this formula, one from OQMD in space group Pnma, lies 4 meV per atom below the crystal, which counts as a tie, and its volume is about 2% smaller.", "No lower state came from starting with parallel spins."]}, "run_times": {"relaxation_and_ground_state": ["The learned potential PET-MAD, first guess at the structure, which DFT may not use (6 atoms): 8 s on 4 vCPUs (AMD EPYC).", "Our DFT code, r²SCAN single point, 5 runs (6 atoms): from 7 s (192 k-points, light settings) to 13 s (576 k-points) on 4 vCPUs (AMD EPYC), summing to 52 s.", "Our DFT code, r²SCAN relaxation (6 atoms, 294 k-points, 5 steps): 15 s on 4 vCPUs (AMD EPYC).", "Our DFT code, r²SCAN single point with band energies (6 atoms, 294 k-points, bands at 148 k-points): 15 s on 4 vCPUs (AMD EPYC).", "Our DFT code, r²SCAN single point with density of states (6 atoms, 128 k-points, 1,024-point k-mesh for the density of states): 14 s on 4 vCPUs (AMD EPYC).", "Our DFT code, r²SCAN+SOC single point with density of states (6 atoms, 128 k-points, 1,024-point k-mesh for the density of states): 15 s on 16 vCPUs (AMD EPYC).", "Together these used 11 vCPU-minutes."]}}